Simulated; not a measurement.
{"formula": "Ag5O2(PO4)2", "space_group": "P-1", "property": "a calculation that gave no result", "of": {"calculation": "a fit to the energies of spin orders", "settings": {"transition": "Néel"}}, "method": {"name": "a fit to the energies of spin orders, for the crystal as relaxed in r²SCAN", "program": "The DFT code for the ground state"}, "notes": ["The remaining notes are on the crystal's structure and ground state.", "r²SCAN can choose the wrong magnetic order, or give one to a crystal that really has none."], "caution": "The crystal's structure or ground state is in some doubt; see the notes after the results.", "structure": {"cell": {"a": 5.294, "b": 5.854, "c": 7.965, "alpha": 98.49, "beta": 92.67, "gamma": 109.11}, "sites": [["Ag", "1a", 0, 0, 0], ["Ag", "2i", 0.0999, 0.2851, 0.6131], ["Ag", "2i", 0.3076, 0.6727, 0.0314], ["P", "2i", 0.4573, 0.1573, 0.2974], ["O", "2i", 0.0353, 0.4168, 0.8522], ["O", "2i", 0.1936, 0.0769, 0.3848], ["O", "2i", 0.323, 0.6469, 0.5797], ["O", "2i", 0.3858, 0.2602, 0.1359], ["O", "2i", 0.4525, 0.0636, 0.7651]], "relaxed_in": "r²SCAN", "starting_structure": "a calculated one from the Open Quantum Materials Database"}, "ground_state": {"method": "r²SCAN", "program": "dft", "energy_above_hull_meV_per_atom": 42, "magnetic_order": "antiferromagnetic"}, "notes_on_the_results": {"notes": ["The calculation in r²SCAN gave no ordering temperature. The couplings were to be fitted to the energies of collinear orders. 17 runs were made, in cells of up to 34 atoms, of which 6 are left out, for moments that changed their sizes or directions. The k-meshes have 40 to 80 points. That leaves too few to fix the couplings, so there are no values. Spins that turn over or change size with their order don't follow a Heisenberg model.", "The remaining notes are on the crystal's structure and ground state.", "In r²SCAN, a gap as narrow as this crystal's is often half the real one, or less."]}, "run_times": {"this_calculation": ["r²SCAN single point, 20 runs (spin-polarised): from 16 s (17 atoms, 80 k-points) to 49 s (34 atoms, 45 k-points) on 16 vCPUs (AMD EPYC), summing to 8.9 min."]}}